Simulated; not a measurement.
{"formula": "MgNi2Sn", "space_group": "Fm-3m", "property": "plasma frequency and Fermi velocity", "method": {"name": "r²SCAN", "program": "The DFT code and BoltzTraP2 26.3.1", "known_error": "In our tests on 28 metals, its plasma frequencies missed the measured ones by 13% in the median and were mostly too high, most of all in the magnets Fe and FeSn, at 1.7 and 2.6 times the measured."}, "notes": ["BoltzTraP2 interpolated the bands from 120 irreducible k-points. The sums over the Fermi surface are at 300 K, without spin–orbit coupling. The plasma frequency is Drude's, unscreened. All electrons are taken to have one mean free path λ, which isn't calculated. Correlations that make electrons heavier are left out."], "values": {"plasma_frequency_eV": 6.54, "rms_fermi_velocity_1e5_m_per_s": 7.03, "resistivity_times_mean_free_path_1e-16_ohm_m2": 8.23}, "structure": {"cell": {"a": 6.11}, "sites": [["Mg", "4a", 0, 0, 0], ["Ni", "8c", 0.25, 0.25, 0.25], ["Sn", "4b", 0.5, 0.5, 0.5]], "relaxed_in": "r²SCAN", "starting_structure": "a measured one from the Crystallography Open Database"}, "ground_state": {"method": "r²SCAN", "program": "dft", "energy_above_hull_meV_per_atom": 14, "magnetic_order": "none"}, "run_times": {"this_property": ["r²SCAN single point with band energies, 3 runs (4 atoms, 9×9×9 k-mesh): from 5 s (bands at 56 k-points) to 8 s (bands at 320 k-points) on 4 vCPUs (AMD EPYC), summing to 19 s.", "BoltzTraP2, band interpolation and Boltzmann transport, 2 runs (4 atoms, 3 bands): 15 s (56 irreducible k-points) and 17 s (120 irreducible k-points) on 4 vCPUs (AMD EPYC).", "Together these used 3.4 vCPU-minutes."]}}